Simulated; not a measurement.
{"formula": "C16H20CuN4O6", "space_group": "P-1", "property": "lattice thermal conductivity", "of": {"temperature_K": 300}, "method": {"name": "harmonic phonons by finite displacements in r²SCAN+rVV10", "program": "Our DFT code for the forces and phonopy 4.13 for the interpolation, with our own scripts for the force constants and sums", "known_error": "In our tests of r²SCAN, 11 of 136 crystals with a measured structure had an imaginary mode, and in 7 crystals whose lowest mode was at 20i to 73i cm⁻¹, VASP's lay within 9 cm⁻¹ of it."}, "notes": ["The remaining notes are on the crystal's structure and ground state.", "r²SCAN binds monovalent Cu in oxides too weakly against divalent Cu and the metal, by about 0.1 eV for each Cu atom in our test against measurement. So it makes Cu₂O unstable against CuO and Cu, though the real one is stable.", "Without a U, the gap in r²SCAN+rVV10 of a compound with moments on an open d shell can be several times too narrow.", "r²SCAN+rVV10 can choose the wrong magnetic order, or give one to a crystal that really has none."], "caution": "The crystal's structure or ground state is in some doubt; see the notes after the results.", "structure": {"cell": {"a": 4.156, "b": 9.444, "c": 11.215, "alpha": 75.07, "beta": 85.74, "gamma": 79.32}, "sites": [["N", "2i", 0.2695, 0.9249, 0.87], ["N", "2i", 0.4025, 0.087, 0.2915], ["H", "2i", 0.0898, 0.4841, 0.1289], ["H", "2i", 0.1431, 0.2522, 0.4478], ["H", "2i", 0.1964, 0.8251, 0.3697], ["H", "2i", 0.1379, 0.71, 0.899], ["H", "2i", 0.2014, 0.4896, 0.753], ["H", "2i", 0.2431, 0.5739, 0.3382], ["H", "2i", 0.2596, 0.5168, 0.4816], ["H", "2i", 0.3234, 0.4338, 0.9102], ["H", "2i", 0.4547, 0.3062, 0.304], ["H", "2i", 0.4814, 0.8947, 0.2163], ["Cu", "1a", 0, 0, 0], ["C", "2i", 0.0356, 0.2914, 0.8598], ["C", "2i", 0.0821, 0.1415, 0.4697], ["C", "2i", 0.114, 0.902, 0.4267], ["C", "2i", 0.1278, 0.4418, 0.8481], ["C", "2i", 0.1968, 0.0435, 0.3961], ["C", "2i", 0.2816, 0.7887, 0.8454], ["C", "2i", 0.4635, 0.9972, 0.787], ["C", "2i", 0.4829, 0.7796, 0.7453], ["O", "2i", 0.1598, 0.1876, 0.9499], ["O", "2i", 0.1571, 0.7237, 0.2146], ["O", "2i", 0.294, 0.4836, 0.4064]], "relaxed_in": "r²SCAN+rVV10", "starting_structure": "a measured one from the Crystallography Open Database"}, "values": {"conductivity_W_per_m_K": null}, "ground_state": {"method": "r²SCAN+rVV10", "program": "our DFT code", "energy_above_hull_meV_per_atom": 182, "magnetic_order": "ferromagnetic", "kind_of_order_is_decided_in_this_method": false}, "notes_on_the_results": {"notes": ["No conductivity was calculated, since the Boltzmann equation needs every phonon to be real.", "There are imaginary modes at 4 of the 8 wavevectors that were calculated. The lowest calculated mode is 470i cm⁻¹ at Γ. It has 94% of its kinetic energy on H, and moves the atoms mostly along a. H moves furthest. So the crystal would distort at 0 K, unless zero-point motion prevents it. Heat can make such a structure stable, which harmonic phonons can't show.", "The remaining notes are on the crystal's structure and ground state.", "Its volume ends 7% smaller and its cell's a ends 12% shorter than in the measured structure from which it began. The calculation leaves out thermal and zero-point expansion.", "The magnetic order is undecided, since the lowest states are too close to rank with confidence."]}, "run_times": {"this_property": ["Our DFT code, r²SCAN+rVV10 single point, 649 runs (spin-polarised): from 26 s (47 atoms, 96 k-points) to 4.9 min (94 atoms, 48 k-points) on 16 vCPUs, summing to 17 h.", "Our DFT code, PBEsol+U single point, 2 runs (47 atoms, 24 k-points, spin-polarised): 13 to 16 s each on 16 vCPUs (Intel Xeon).", "Our DFT code, PBEsol+U search for the lowest filling of the orbitals (47 atoms, 8 k-points, spin-polarised, light settings): 13 s on 4 vCPUs (AMD EPYC).", "Our DFT code, PBEsol+U relaxation, 3 runs (47 atoms, spin-polarised): from 19 s (24 k-points, 2 steps) to 49 s (24 k-points, 20 steps) on 16 vCPUs, summing to 92 s.", "Our DFT code, PBEsol+U single point with band energies, 2 runs (47 atoms, 84 k-points, spin-polarised): 28 s (bands at 66 k-points) and 77 s (bands at 112 k-points) on 16 vCPUs.", "Our DFT code, PBEsol+U DFPT permittivity and Born charges with their ground state (47 atoms, 36 k-points, further k-points of its own for the field's response, spin-polarised): 2.2 min on 16 vCPUs (Intel Xeon).", "phonopy, phonon spectrum and thermal properties from given force constants (47 atoms): 24 s on 4 vCPUs (AMD EPYC).", "phonopy, phonon density of states from given force constants (47 atoms): 8 s on 4 vCPUs (AMD EPYC).", "Together these used 271 vCPU-hours."]}}